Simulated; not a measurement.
{"formula": "NaPuSn2Te4", "space_group": "P2/m", "property": "magnetic ground state among collinear orders", "method": {"name": "r²SCAN+rVV10", "program": "dft", "known_error": "On compounds of Ce, Yb and the actinides in our tests, it told rightly whether a magnet has a net moment or is an antiferromagnet in 29 of 41, and gave moments to 30 of 43 that have no magnetic order."}, "notes": ["The moments are spins alone, and a site's is that within a sphere whose radius is about 0.4 of its atom's shortest bond.", "A label such as Te1 counts that element's sites, in the structure's order.", "A partly filled 5f shell has several states in r²SCAN, and a calculation can end in one that is up to 0.1 eV per atom above the lowest, with another gap and another ranking of the magnetic orders.", "The moments on plutonium are the spins alone, without the orbital moment, which opposes the spin and is usually as large or larger. The real moments on plutonium, and their order, may be quite different, or they may vanish. With five 5f electrons plutonium's real moment is about 1 μB at most, and with six it is zero, so a larger spin here doesn't mean a larger real moment.", "Spin–orbit coupling, which is left out, splits the 5f bands of plutonium, and may change the band gap markedly."], "caution": "Some of these results are doubtful; see the notes after them.", "structure": {"cell": {"a": 7.715, "b": 4.478, "c": 7.876, "beta": 108.83}, "sites": [["Na", "1a", 0, 0, 0], ["Pu", "1e", 0.5, 0.5, 0], ["Sn", "1f", 0, 0.5, 0.5], ["Sn", "1g", 0.5, 0, 0.5], ["Te", "2m", 0.2544, 0, 0.7519], ["Te", "2n", 0.2565, 0.5, 0.2493]], "relaxed_in": "r²SCAN+rVV10", "starting_structure": "a calculated one from the Alexandria database"}, "values": {"magnetic_order": "antiferromagnetic", "kind_of_order_is_decided_in_this_method": true, "net_moment_μB_per_formula_unit": 0.0, "site_moments_μB": {"Pu": [5.02, -5.02], "Te1": [0.03, -0.03], "Te2": [0.04, -0.04]}, "list_of_orders": [{"order": "the ground state's order (spins opposed in none of the Pu–Pu pairs at 4.48 Å, all at 7.71 Å and none at 7.88 Å)", "energy_meV_per_magnetic_atom": -11.2}, {"order": "spins opposed in all of the Pu–Pu pairs at 4.48 Å, none at 7.71 Å and all at 7.88 Å", "energy_meV_per_magnetic_atom": -8.6}, {"order": "spins opposed in none of the Pu–Pu pairs at 4.48 Å, none at 7.71 Å and all at 7.88 Å", "energy_meV_per_magnetic_atom": -8.3}, {"order": "spins opposed in none of the Pu–Pu pairs at 4.48 Å, all at 7.71 Å and all at 7.88 Å", "energy_meV_per_magnetic_atom": -2.8}, {"order": "parallel spins", "energy_meV_per_magnetic_atom": 0}]}, "ground_state": {"method": "r²SCAN+rVV10", "program": "dft", "energy_above_hull_meV_per_atom": 54}, "notes_on_the_results": {"notes": ["By their coarse meshes of k-points, the list's energies can be several meV off.", "Spins are parallel out to 4.48 Å, and opposed in all of the Pu–Pu pairs at 7.71 Å and in none at 7.88 Å. The spins form alternating (100) layers, 7.3 Å apart.", "This is the lowest state found from eight collinear starts. The list's distances and energies, per Pu, are from rougher runs with fewer k-points, on the structure relaxed from parallel spins. With the full k-points, and relaxed only where that promised a gain, this state lies 8.1 meV per Pu below parallel spins. Relaxing this order promised next to no gain, so its structure is the one to which the parallel start relaxed. The list leaves out further states, from −0.8 up.", "Its bands and formation energy have no values with spin–orbit coupling, since the further runs for that didn't find the crystal's gap again, even without the coupling.", "The sizes of their spin moments in μB with the coupling, and in brackets without it, are: Pu 4.82 (5.02).", "In r²SCAN+rVV10, a gap as narrow as this crystal's is often half the real one, or less."]}}